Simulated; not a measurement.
{"formula": "BaCoZn2Ge", "space_group": "P4/mmm", "property": "magnetic moments under pressure", "method": {"name": "r²SCAN, from cells of slightly less and more volume with the shape and atoms relaxed, at 0 K", "program": "dft", "known_error": "In our tests of r²SCAN on three strongly magnetic metals, the net moment's fall with pressure was within 12% of the measured one in two of them, but three times too small in YFe₂, and in 29 crystals whose d ln m/d ln V was 1 or more, another meta-GGA found no magnetic order in half, and typically differed by a factor of two in the rest."}, "notes": ["The remaining notes are on the crystal's structure and ground state.", "r²SCAN puts the magnetic metals Cr, Fe and Co too low in energy beside many of their compounds, so one that has been made can seem unstable, most of all where that element is among its competing phases.", "r²SCAN can give a metal moments that are too large, or that the real one lacks, and can choose the wrong order."], "structure": {"cell": {"a": 4.767, "c": 4.544}, "sites": [["Ba", "1a", 0, 0, 0], ["Co", "1d", 0.5, 0.5, 0.5], ["Zn", "2e", 0, 0.5, 0.5], ["Ge", "1c", 0.5, 0.5, 0]], "relaxed_in": "r²SCAN", "starting_structure": "a calculated one from the Alexandria database"}, "values": {"log_moment_slope_with_log_volume": 2.77, "hydrostatic_bulk_modulus_GPa": 66.7}, "ground_state": {"method": "r²SCAN", "program": "dft", "energy_above_hull_meV_per_atom": 183, "magnetic_order": "ferromagnetic"}, "notes_on_the_results": {"notes": ["With 2% less and more volume (steps of 0.02 in ln V), and the shape and atoms relaxed, in the same magnetic order, the pressure changes by +1.39 and −1.28 GPa, which is a bulk modulus of 66.7 GPa. Each 1% of volume changes a by 0.34% and c by 0.31%.", "The integral of the spin density's size, which is 0.27 μB per atom, changes by −6.04% when squeezed and by +5.05% when stretched, so d ln m/d ln V is 2.77. The net moment changes by −0.048 and +0.036 μB per formula unit."]}, "run_times": {"this_property": ["r²SCAN relaxation in a fixed cell, 5 runs (5 atoms, 864 k-points, spin-polarised, 1 step): 11 to 23 s each on 16 vCPUs (Intel Xeon), summing to 81 s."]}}